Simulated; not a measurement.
{"property": "hyperfine couplings of a paramagnetic defect, as ESR and ENDOR would see them", "host": "4H-SiC", "formula": "SiC", "defect": "B on a site of C next to an interstitial C", "symbol": "B_C–C_i", "charge": 0, "spin_S": "1/2", "lies_on": "the quasi-cubic site of C", "method": "Every coupling is calculated by DFT, and not measured, in the plane-wave PAW program VASP 6.6.1 (a patched build), with the tensors as in Szász, Hornos, Marsman and Gali (Phys. Rev. B 88, 075202). Each is under its method's name: the screened hybrid HSE06; DD-PBE0, an unscreened hybrid with a share of 1/ε∞ = 0.151 of exact exchange (with ε∞ from r²SCAN in our DFT code); the meta-GGA r²SCAN; or the GGA PBEsol. With less exact exchange a trapped carrier tends to spread further. The cell has 160 sites, on r²SCAN's lattice from our DFT code, with the Γ point alone, a cutoff of 400 eV and the PAW files B, C and Si_GW. The starting structure and the spin came from an earlier search over sites, shapes and spins, in r²SCAN and HSE06 in our DFT code. HSE06 relaxed it at that spin, aiming at forces under 0.05 eV/Å. Each method was then made self-consistent at that one structure and spin, from HSE06's orbitals. To show the one k-point's error, which is probably smaller in the hybrids, PBEsol was also run on a 2×2×2 Monkhorst–Pack mesh. The contact term includes VASP's perturbative term for the core's polarisation at B and C, which VASP finds with a GGA's potential in every method. It leaves out the frozen core's polarisation at Si. The calculation is scalar-relativistic, with no spin–orbit coupling, and so has no g shift and no orbital term. It has no vibrations either. Nuclear spins, moments and abundances are from EasySpin's table, after Stone (IAEA INDC(NDS)-0658 and 0650).", "lab_check": "For nuclei other than transition-metal guests' own, the method passed its check against 73 measured couplings of 45 centres: HSE06's median error in a coupling's size was 7%, with 65 within 30%. DD-PBE0's was 7%, r²SCAN's 10% and PBEsol's 19%. HSE06's median error in 16 measured quadrupole couplings' sizes was 8%, and 58 of 71 centres had the point group of their source's model. Signs weren't checked, and many of the measured values were read from abstracts or from others' tables. Another 8 measured centres have no finished calculation.", "known_error": "In tests in HSE06 on a few centres, the largest coupling of the atom with the most spin changed by up to 7% in a cell twice as large (5 centres, in SiC, AlN, Si₃N₄ and HfO₂), by up to 3% with a higher cutoff and finer grids (9 centres), and by under 1% when relaxed further (10). In the first two of those tests, weaker couplings changed by up to 11% and 6%. All of those were at the Γ point. For five more centres in smaller cells of InGaZnO₄, In₂O₃ and ZnO, three of them at a mean-value point, the higher cutoff and finer grids changed none by over 4%. In narrower gaps the spin reaches further, and the errors are larger: for Se⁺ in Si, in PBEsol, 512 sites on a mesh changed the nearest Si's coupling by about 20%, and a weaker one by over a factor of two. Each PAW file was tested on a few small radicals or free ions, against all-electron X2C in PySCF in the same functional, with the coupling's operator by our own code. Each isotope below has VASP's error in a for the worst test with s-like spin, and for the worst with pure p or d spin, whose a comes from polarisation alone, where there was such a test. Those errors are percentages of the all-electron HSE06 value, and a positive one lies on the side away from zero. With p or d spin, much of r²SCAN's and PBEsol's difference from HSE06 in a is this error in the core's treatment, so b and the atoms' spins compare the functionals more fairly. The field gradients weren't tested in that way. Quadrupole couplings of B, Zn, Ga, Ge and In may be somewhat off. Searching 61 defects again, with three times the random moves, found a lower state at 7 of their 183 stable charges (4%).", "definitions": "Couplings are for H = S·A·I, with the state's whole spin S, and include the sign of the isotope's magnetic moment. The isotropic part a is the contact term. The axial part b is half of the dipolar principal value of largest size, so an axial tensor has a + 2b along its axis and a − b across it. At g = 2, 28.0 MHz splits a line by 1 mT. Vzz is the electric field gradient's principal value of largest size, and η is |Vxx − Vyy|/|Vzz|. In the methods other than HSE06, b and Vzz are from the principal values whose axes lie nearest to HSE06's. An atom's spin is the net spin, in electrons, of all the space that is nearer to it than to any other atom, so a vacancy's is shared among its neighbours. The parts by angular momentum are those within its PAW sphere, which misses much of a diffuse orbital and can take in some of a neighbour's. Places are in Å from the defect's middle. They and the axes are in the Cartesian frame of the primitive cell below. A small v is a vacancy.", "notes": ["In the search this charge was never the lowest, at any Fermi level in the gap, so it would be seen only out of equilibrium, as after light or irradiation."], "structure_in_HSE06": {"in_words": "One B lies 0.59 Å from a 4-fold site of C, with 1 C at 1.39 Å and 2 Si at 1.87 to 1.90 Å. Of the host's other atoms, these have drawn apart: Si–C from 1.89 to 2.88 Å and C–Si from 1.89 to 2.56 Å.", "atoms_as_element_x_y_z_spin": ["B 0.00 0.00 0.00 0.07", "C 0.00 0.97 1.00 0.46", "Si 0.00 0.41 -1.82 0.06", "Si 0.00 -1.59 1.03 0.07", "Si -1.67 1.51 1.15 0.01", "Si 1.68 1.52 1.15 0.01"]}, "spin_on_all_atoms_by_element": {"HSE06": {"B": 0.07, "C": 0.65, "Si": 0.28}, "DD-PBE0": {"B": 0.08, "C": 0.63, "Si": 0.29}, "r²SCAN": {"B": 0.07, "C": 0.65, "Si": 0.28}, "PBEsol": {"B": 0.08, "C": 0.58, "Si": 0.33}, "PBEsol on the mesh": {"B": 0.09, "C": 0.6, "Si": 0.32}}, "isotopes": {"¹¹B": {"I": "3/2", "γ/2π_MHz/T": 13.663, "Q_barn": 0.04059, "natural_abundance_percent": 80.1, "tests_on_radicals": {"with s-like spin": {"all_electron_a_in_HSE06_MHz": 375, "VASP's_error_percent": {"HSE06": 1, "r²SCAN": 2, "PBEsol": 4}}, "with pure p spin": {"all_electron_a_in_HSE06_MHz": -22.0, "VASP's_error_percent": {"HSE06": 99, "r²SCAN": -81, "PBEsol": 5}}, "VASP's_error_in_b_in_HSE06_percent": 2}}, "²⁹Si": {"I": "1/2", "γ/2π_MHz/T": -8.465, "natural_abundance_percent": 4.6832, "tests_on_radicals": {"with s-like spin": {"all_electron_a_in_HSE06_MHz": -416, "VASP's_error_percent": {"HSE06": 1, "r²SCAN": -5, "PBEsol": 2}}, "with pure p spin": {"all_electron_a_in_HSE06_MHz": -145, "VASP's_error_percent": {"HSE06": 3, "r²SCAN": -15, "PBEsol": 8}}, "VASP's_error_in_b_in_HSE06_percent": -1}}, "¹³C": {"I": "1/2", "γ/2π_MHz/T": 10.708, "natural_abundance_percent": 1.07, "tests_on_radicals": {"with s-like spin": {"all_electron_a_in_HSE06_MHz": 288, "VASP's_error_percent": {"HSE06": 1, "r²SCAN": 9, "PBEsol": 5}}, "with pure p spin": {"all_electron_a_in_HSE06_MHz": 83.2, "VASP's_error_percent": {"HSE06": 5, "r²SCAN": 40, "PBEsol": 19}}, "VASP's_error_in_b_in_HSE06_percent": 3}}}, "about_the_shells": "No symmetry was imposed on the runs. The approximate point group has those of the crystal's operations that keep the nearby atoms within 0.07 Å (0.2 Å in a flexible network, if its bonds match), and the main spins and their couplings within 15%, in HSE06 or on a mesh if one was run. Spins and tensors are averaged over it, since the supercell and its k-point often have less symmetry than the defect. Where they split like nuclei by more than that, the group found is too low. A shell is the nuclei of one element that lie about as far from the defect's middle and whose principal values match within about 5% of the largest, by symmetry or by chance. Its values are their mean, and its place, neighbours and axis are those of one of them. Only the defect's own atoms, those with the most spin and the most strongly coupled are given, and none that lies nearly as close to the defect's image in the next cell. The values are for one frozen structure, whose spin can be gathered on fewer atoms than ESR finds. A real centre that hops or tunnels between like distortions shows their average, and one on another of the host's sites may differ.", "approximate_point_group": "Cs", "shells": [{"nucleus": "¹¹B", "count": 1, "role": "the defect's own", "place_Å": "0.00 0.00 0.00", "from_the_nearest_atom_with_the_most_spin_Å": 1.39, "neighbours": "1 C at 1.39 Å and 2 Si at 1.87 to 1.90 Å", "spin_on_each_atom": {"HSE06": 0.073, "DD-PBE0": 0.076, "r²SCAN": 0.068, "PBEsol": 0.084, "PBEsol on the mesh": 0.085}, "spin_in_its_sphere_in_HSE06": {"s": -0.002, "p": 0.038}, "isotropic_a_MHz": {"HSE06": -20.6, "DD-PBE0": -18.5, "r²SCAN": -13.3, "PBEsol": -12.2, "PBEsol on the mesh": -11.1}, "core's_part_of_a_in_HSE06_MHz": -7.59, "axial_b_MHz": {"HSE06": 7.39, "DD-PBE0": 7.46, "r²SCAN": 7.08, "PBEsol": 7.41, "PBEsol on the mesh": 7.45}, "principal_values_in_HSE06_MHz": [-31.4, -24.6, -5.82], "axis_of_b_in_HSE06": "0.00 -0.64 0.76", "quadrupole_coupling_eQVzz/h_MHz": {"HSE06": 5.45, "DD-PBE0": 5.35, "r²SCAN": 5.46, "PBEsol": 5.01, "PBEsol on the mesh": 4.99}, "η_in_HSE06": 0.32}, {"nucleus": "²⁹Si", "count": 1, "place_Å": "0.00 -1.59 1.03", "from_the_nearest_atom_with_the_most_spin_Å": 2.56, "neighbours": "3 C at 1.86 to 1.88 Å and 1 B at 1.90 Å", "spin_on_each_atom": {"HSE06": 0.069, "DD-PBE0": 0.069, "r²SCAN": 0.067, "PBEsol": 0.068, "PBEsol on the mesh": 0.067}, "spin_in_its_sphere_in_HSE06": {"s": 0.016, "p": 0.037, "d": 0.006}, "isotropic_a_MHz": {"HSE06": -147, "DD-PBE0": -142, "r²SCAN": -147, "PBEsol": -129, "PBEsol on the mesh": -127}, "axial_b_MHz": {"HSE06": -13.1, "DD-PBE0": -13.0, "r²SCAN": -12.4, "PBEsol": -12.5, "PBEsol on the mesh": -12.5}, "principal_values_in_HSE06_MHz": [-173, -134, -133], "axis_of_b_in_HSE06": "0.00 0.92 -0.38"}, {"nucleus": "²⁹Si", "count": 1, "place_Å": "0.00 0.41 -1.82", "from_the_nearest_atom_with_the_most_spin_Å": 2.88, "neighbours": "3 C at 1.86 to 1.87 Å and 1 B at 1.87 Å", "spin_on_each_atom": {"HSE06": 0.063, "DD-PBE0": 0.063, "r²SCAN": 0.063, "PBEsol": 0.06, "PBEsol on the mesh": 0.06}, "spin_in_its_sphere_in_HSE06": {"s": 0.014, "p": 0.038, "d": 0.004}, "isotropic_a_MHz": {"HSE06": -129, "DD-PBE0": -127, "r²SCAN": -134, "PBEsol": -124, "PBEsol on the mesh": -121}, "axial_b_MHz": {"HSE06": -13.3, "DD-PBE0": -13.1, "r²SCAN": -12.8, "PBEsol": -12.1, "PBEsol on the mesh": -12.1}, "principal_values_in_HSE06_MHz": [-156, -116, -116], "axis_of_b_in_HSE06": "0.00 0.01 1.00"}, {"nucleus": "¹³C", "count": 1, "role": "the one with the most spin in HSE06", "place_Å": "0.00 0.97 1.00", "neighbours": "1 B at 1.39 Å and 2 Si at 1.77 Å", "spin_on_each_atom": {"HSE06": 0.463, "DD-PBE0": 0.439, "r²SCAN": 0.46, "PBEsol": 0.375, "PBEsol on the mesh": 0.378}, "spin_in_its_sphere_in_HSE06": {"s": 0.017, "p": 0.249}, "isotropic_a_MHz": {"HSE06": 62.2, "DD-PBE0": 55.5, "r²SCAN": 93.1, "PBEsol": 44.5, "PBEsol on the mesh": 41.8}, "core's_part_of_a_in_HSE06_MHz": -51.7, "axial_b_MHz": {"HSE06": 44.9, "DD-PBE0": 42.9, "r²SCAN": 46.2, "PBEsol": 36.2, "PBEsol on the mesh": 36.5}, "principal_values_in_HSE06_MHz": [152, 17.7, 16.9], "axis_of_b_in_HSE06": "0.00 -0.65 0.76"}, {"nucleus": "¹³C", "count": 2, "place_Å": "-1.62 1.40 3.01", "from_the_nearest_atom_with_the_most_spin_Å": 2.62, "neighbours": "4 Si at 1.84 to 1.91 Å", "spin_on_each_atom": {"HSE06": 0.027, "DD-PBE0": 0.027, "r²SCAN": 0.028, "PBEsol": 0.027, "PBEsol on the mesh": 0.026}, "spin_in_its_sphere_in_HSE06": {"s": 0.003, "p": 0.013}, "isotropic_a_MHz": {"HSE06": 19.9, "DD-PBE0": 19.4, "r²SCAN": 22.0, "PBEsol": 18.2, "PBEsol on the mesh": 16.6}, "core's_part_of_a_in_HSE06_MHz": -2.12, "axial_b_MHz": {"HSE06": 2.77, "DD-PBE0": 2.72, "r²SCAN": 2.93, "PBEsol": 2.51, "PBEsol on the mesh": 2.46}, "principal_values_in_HSE06_MHz": [25.4, 17.2, 17.0], "axis_of_b_in_HSE06": "0.68 -0.38 -0.63"}, {"nucleus": "¹³C", "count": 2, "place_Å": "-1.57 3.19 0.37", "from_the_nearest_atom_with_the_most_spin_Å": 2.8, "neighbours": "4 Si at 1.85 to 1.89 Å", "spin_on_each_atom": {"HSE06": 0.019, "DD-PBE0": 0.019, "r²SCAN": 0.019, "PBEsol": 0.018, "PBEsol on the mesh": 0.02}, "spin_in_its_sphere_in_HSE06": {"s": 0.003, "p": 0.008}, "isotropic_a_MHz": {"HSE06": 18.8, "DD-PBE0": 18.1, "r²SCAN": 19.4, "PBEsol": 16.3, "PBEsol on the mesh": 16.6}, "core's_part_of_a_in_HSE06_MHz": -1.18, "axial_b_MHz": {"HSE06": 1.81, "DD-PBE0": 1.75, "r²SCAN": 1.85, "PBEsol": 1.56, "PBEsol on the mesh": 1.86}, "principal_values_in_HSE06_MHz": [22.4, 17.1, 16.9], "axis_of_b_in_HSE06": "-0.41 0.88 -0.26"}, {"nucleus": "¹³C", "count": 1, "place_Å": "0.00 -1.34 2.89", "from_the_nearest_atom_with_the_most_spin_Å": 2.99, "neighbours": "4 Si at 1.88 to 1.91 Å", "spin_on_each_atom": {"HSE06": 0.009, "DD-PBE0": 0.009, "r²SCAN": 0.009, "PBEsol": 0.01, "PBEsol on the mesh": 0.009}, "spin_in_its_sphere_in_HSE06": {"s": 0.002, "p": 0.002}, "isotropic_a_MHz": {"HSE06": 12.0, "DD-PBE0": 12.7, "r²SCAN": 13.2, "PBEsol": 14.4, "PBEsol on the mesh": 12.7}, "core's_part_of_a_in_HSE06_MHz": -0.08, "axial_b_MHz": {"HSE06": 1.06, "DD-PBE0": 1.0, "r²SCAN": 1.09, "PBEsol": 0.84, "PBEsol on the mesh": 0.85}, "principal_values_in_HSE06_MHz": [14.1, 11.0, 10.8], "axis_of_b_in_HSE06": "0.00 0.80 -0.61"}, {"nucleus": "²⁹Si", "count": 1, "place_Å": "0.00 0.49 3.44", "from_the_nearest_atom_with_the_most_spin_Å": 2.49, "neighbours": "4 C at 1.91 to 1.94 Å", "spin_on_each_atom": {"HSE06": 0.033, "DD-PBE0": 0.034, "r²SCAN": 0.033, "PBEsol": 0.036, "PBEsol on the mesh": 0.035}, "spin_in_its_sphere_in_HSE06": {"s": -0.001, "p": 0.004, "d": 0.009}, "isotropic_a_MHz": {"HSE06": 10.0, "DD-PBE0": 6.92, "r²SCAN": 6.81, "PBEsol": -2.41, "PBEsol on the mesh": -0.73}, "axial_b_MHz": {"HSE06": -2.83, "DD-PBE0": -3.0, "r²SCAN": -3.03, "PBEsol": -3.26, "PBEsol on the mesh": -3.14}, "principal_values_in_HSE06_MHz": [12.9, 12.8, 4.37], "axis_of_b_in_HSE06": "0.00 0.19 0.98"}], "agreement_between_methods": {"about": "Each is against HSE06. The overlap is 1 − Σ|s − s′|/Σ(|s| + |s′|) over all atoms, and is 1 where their spins are the same. The counts and the mean are over the shells above that have a principal value of 5 MHz or more in HSE06, and the mean is of the changes' sizes, in the principal value whose axis lies nearest to that of HSE06's largest.", "DD-PBE0": {"overlap_of_the_atoms'_spins": 0.98, "shells_with_the_same_sign_of_a": "8 of 8", "same_strongest_shell": true, "mean_change_in_the_largest_principal_value_percent": 6}, "r²SCAN": {"overlap_of_the_atoms'_spins": 0.98, "shells_with_the_same_sign_of_a": "8 of 8", "same_strongest_shell": false, "mean_change_in_the_largest_principal_value_percent": 12}, "PBEsol": {"overlap_of_the_atoms'_spins": 0.91, "shells_with_the_same_sign_of_a": "7 of 8", "same_strongest_shell": true, "mean_change_in_the_largest_principal_value_percent": 25}}, "host_crystal": {"space_group": "P6_3mc", "primitive_cell_Å": ["3.0779 0.0000 0.0000", "-1.5390 2.6655 0.0000", "0.0000 0.0000 10.0772"], "supercell_matrix": [[0, 4, 0], [2, -1, -1], [-5, -2, 0]], "nearest_image_Å": 12.3}, "run_times": ["a rough start in PBEsol or PBEsol+U, an HSE06 relaxation, and the couplings in HSE06 and then in the three other methods, and in PBEsol on a mesh, in VASP (161 atoms): 3,551 s on 16 vCPUs (AMD EPYC)."]}